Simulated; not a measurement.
{"formula": "Tl2GaNp3O12", "space_group": "P-1", "property": "magnetic ground state among collinear orders", "method": {"name": "r²SCAN+U (U = 1 eV on Np)", "program": "dft", "known_error": "Our tests don't give its error for the magnetic order of a compound of Np or Pu, and it can choose the wrong order, or give one to a crystal that really has none."}, "notes": ["The moments are spins alone, and a site's is that within a sphere whose radius is about 0.4 of its atom's shortest bond.", "A label such as Np3 counts that element's sites, in the structure's order.", "The values with spin–orbit coupling rest on a further run, with no atom moved and the spins started along c. All the others leave it out. A small change in an actinide's spin doesn't show that the coupling matters little.", "The moments on neptunium are the spins alone, without the orbital moment, which opposes the spin and is usually as large or larger. The real moments on neptunium, and their order, may be quite different, or they may vanish.", "With spin–orbit coupling a gap in r²SCAN+U is usually too narrow, so it needn't be nearer the real one than the gap without.", "With a U, an order of the f orbitals can distort a crystal far more than it really does."], "caution": "Some of these results are doubtful; see the notes after them.", "values": {"magnetic_order": "ferrimagnetic", "kind_of_order_is_decided_in_this_method": true, "net_moment_μB_per_formula_unit": 0.0, "site_moments_μB": {"Np3": 1.0, "Np2": -0.96, "O1": 0.04, "O4": -0.05, "O6": -0.05, "O5": 0.03}, "with_spin_orbit": {"sizes_of_spin_moments_μB": {"Np": {"from": 0.0, "to": 0.93}}}, "without_it_on_the_same_k_points": {"sizes_of_spin_moments_μB": {"Np": {"from": 0.0, "to": 1.0}}}, "list_of_orders": [{"order": "the ground state's order (spins opposed in all of the Np2–Np3 pairs at 3.93 Å, all at 6.26 Å, all at 6.86 Å and none of the Np3–Np3 pairs at 7.40 Å)", "energy_meV_per_magnetic_atom": 0}, {"order": "spins opposed in all of the Np2–Np3 pairs at 3.93 Å, all at 6.26 Å, none at 6.86 Å and 1/3 of the Np3–Np3 pairs at 7.40 Å", "energy_meV_per_magnetic_atom": 0.1}, {"order": "spins opposed in all of the Np2–Np3 pairs at 3.93 Å, none at 6.26 Å, all at 6.86 Å and all of the Np3–Np3 pairs at 7.40 Å", "energy_meV_per_magnetic_atom": 1.0}]}, "structure": {"cell": {"a": 7.393, "b": 7.396, "c": 7.408, "alpha": 64.59, "beta": 64.54, "gamma": 64.26}, "sites": [["Tl", "2i", 0.4907, 0.683, 0.6943], ["Ga", "1a", 0, 0, 0], ["Np", "1b", 0, 0, 0.5], ["Np", "1c", 0, 0.5, 0], ["Np", "1d", 0.5, 0, 0], ["O", "2i", 0.0575, 0.7007, 0.0502], ["O", "2i", 0.0623, 0.0526, 0.6932], ["O", "2i", 0.0731, 0.705, 0.656], ["O", "2i", 0.299, 0.9366, 0.9453], ["O", "2i", 0.3091, 0.3383, 0.9383], ["O", "2i", 0.3342, 0.9491, 0.3055]], "relaxed_in": "r²SCAN+U (U = 1 eV on Np)", "starting_structure": "a calculated one from the Alexandria database"}, "ground_state": {"method": "r²SCAN+U", "program": "dft", "energy_above_hull_meV_per_atom": 95}, "notes_on_the_results": {"notes": ["By their coarse meshes of k-points, the list's energies can be several meV off.", "The crystal's relaxation began in space group R-3m with 18 atoms in the primitive cell, and didn't keep that symmetry.", "Spins are opposed in all of the Np2–Np3 pairs at 3.93 Å.", "This is the lowest state found from 13 collinear starts. The list's distances and energies, per magnetic atom, are from rougher runs with fewer k-points, on the structure relaxed from parallel spins. Some spins of a parallel start turned over by themselves, so there is no relaxed parallel state to compare with. The list leaves out further states, from +1.1 up. The atoms that count as magnetic here are 2/3 of the Np.", "The electrons with a U may settle in several states, and this is the lowest that a search found in this cell. The orbitals with a U have less symmetry than the starting structure, and the atoms were free to follow."]}}